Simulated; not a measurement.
{"formula": "BaAl2O4", "space_group": "P6_3", "property": "vacancy", "of": {"defect": "Ba vacancy", "site": ["Ba", "6c", 0.0077, 0.5009, 0.0121], "charge": 0}, "method": {"name": "r²SCAN supercell, relaxed in a fixed cell", "program": "dft", "known_error": "In 25 pure metals the vacancy's energy was 0.3 eV from the measured one on average and up to 1.1 eV off, and five vacancies other than O's in compounds with a gap were 0.2 to 1.1 eV too low; no alloy or metallic compound was checked, and of magnetic compounds only two oxides, whose O vacancies were 0.3 and 0.9 eV too high."}, "notes": ["It is in a supercell of 112 atoms that repeats every 10.5 Å.", "In the compound the chemical potential of Ba is at most its element's, and wherever it is lower, the vacancy costs less by as much.", "Only the neutral defect was calculated, though in a crystal with a gap a charged one may cost less.", "An element's sites are numbered in the order in which the structure lists them.", "The remaining notes are on the crystal's structure and ground state.", "The gap in r²SCAN is typically 20 to 30% too narrow, by our tests."], "caution": "Some of these results are doubtful; see the notes after them.", "structure": {"cell": {"a": 10.458, "c": 8.789}, "sites": [["Ba", "2a", 0, 0, 0], ["Ba", "6c", 0.0077, 0.5009, 0.0121], ["Al", "2b", "1/3", "2/3", 0.2018], ["Al", "2b", "1/3", "2/3", 0.8009], ["Al", "6c", 0.1539, 0.3281, 0.7048], ["Al", "6c", 0.1552, 0.3311, 0.3181], ["O", "2b", "1/3", "2/3", 1.0013], ["O", "6c", -0.0031, 0.8197, 0.7342], ["O", "6c", -0.0004, 0.3136, 0.8006], ["O", "6c", 0.1112, 0.3212, 0.5114], ["O", "6c", 0.1818, 0.6846, 0.7439], ["O", "6c", 0.1792, 0.5009, 0.2565]], "relaxed_in": "r²SCAN", "starting_structure": "a measured one from the Crystallography Open Database"}, "values": {"formation_energy_with_its_atom_put_in_its_element_eV": 10.43, "the_same_with_no_atom_moved_eV": 11.3, "element_as": "bcc Ba (space group Im-3m)", "change_of_net_moment_muB": 2.0}, "ground_state": {"method": "r²SCAN", "program": "dft", "energy_above_hull_meV_per_atom": 0, "magnetic_order": "none"}, "notes_on_the_results": {"notes": ["Of the sites that DFT relaxed, the cheapest is Ba2.", "Relaxing moves the nearest atoms: 7 O by 0.07 to 0.33 Å outwards.", "The crystal's gap in r²SCAN is 4.76 eV, and the vacancy leaves 2.0 empty states about 0.1 eV above the valence band.", "Many real oxides, nitrides and halides trap a hole on one or two anions beside a cation's vacancy, and a functional without exact exchange tends to spread it. So such a vacancy's empty levels may lie much deeper in the gap, and nothing here shows that it is a shallow acceptor.", "One Ba lies 10.2 Å away, about as far as the supercell reaches, yet its bond to one O, which is 8.0 Å from the defect, goes from 2.97 to 2.83 Å. So the distortion may be that of the defect and its copies together, and a lone one's may differ. A learned potential (PET-OMat) gave DFT its first guesses, and found no other low minimum by pushing the atoms around this vacancy. From the undistorted crystal, DFT reached the same energy. Eight further starting structures for DFT had a new bond between two of the vacancy's anions. Those gave no clearly lower form. Also relaxed: Ba1 from a pushed guess, at the same energy (its largest move is O's 0.88 Å and its shortest new contact is Ba–O at 2.81 Å); Ba1 from its first guess, 0.22 eV higher (its largest move is O's 0.50 Å and its shortest new contact is Ba–O at 3.04 Å); Ba2 from a starting structure with bonded anions, 1.19 eV higher (its largest move is O's 1.24 Å and its shortest new contact is O–O at 1.55 Å); Ba1 from a starting structure with bonded anions, 1.19 eV higher; Ba1 from a starting structure with bonded anions, 2.20 eV higher; Ba1 from a starting structure with bonded anions, 2.64 eV higher."]}, "run_times": {"this_property": ["The learned potential PET-OMat, relaxations of a supercell with a vacancy (111 atoms, 2 defect positions): 4.5 min on 16 vCPUs (AMD EPYC).", "r²SCAN relaxation in a fixed cell, 20 runs (2×2×2 k-mesh): from 42 s (111 atoms, 7 steps) to 3.7 min (111 atoms, spin-polarised, 7 steps) on 16 vCPUs (AMD EPYC), summing to 40 min.", "r²SCAN single point, 44 runs: from 25 s (56 atoms, 36 k-points) to 5.2 min (111 atoms, 18 k-points, spin-polarised) on 16 vCPUs (AMD EPYC), summing to 69 min.", "r²SCAN single point (56 atoms, 16 k-points): 26 s on 4 vCPUs (AMD EPYC).", "Together these used 30 vCPU-hours.", "Its runs, timed or not, include those on the perfect crystal, but not any shared ones behind its element's energy."]}}